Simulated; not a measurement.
{"formula": "YPdScSe3", "space_group": "Cmcm", "property": "effective masses", "method": {"name": "r²SCAN without spin–orbit coupling or phonons, as the bare bands' conductivity masses, averaged over each edge's carriers at 300 K", "program": "Our DFT code and BoltzTraP2 26.3.1"}, "notes": ["A carrier's mass is the harmonic mean over directions.", "The distance to the next band is the least at one k-point, among the states within 0.1 eV of the edge."], "caution": "Some of these results are doubtful; see the notes after them.", "values": {"electron_mass_mₑ": 0.66, "electron_masses_by_direction_mₑ": {"along a": 0.35, "along c": 0.7, "along b": 4.0}, "electron_density_of_states_mass_mₑ": 1.1, "effective_density_of_conduction_states_at_300_K_per_cm3": 2.9e+19, "conduction_bottom_at": "Γ", "distance_to_the_next_conduction_band_eV": 0.19, "hole_mass_mₑ": 0.66, "hole_masses_by_direction_mₑ": {"along c": 0.27, "along b": 2.1, "along a": 2.4}, "hole_density_of_states_mass_mₑ": 1.2, "effective_density_of_valence_states_at_300_K_per_cm3": 3.4e+19, "valence_top_at": "Γ", "distance_to_the_next_valence_band_eV": 0.12}, "structure": {"cell": {"a": 3.865, "b": 13.064, "c": 10.003}, "sites": [["Y", "4c", 0, 0.2356, 0.25], ["Pd", "4c", 0, 0.5293, 0.25], ["Sc", "4a", 0, 0, 0], ["Se", "4c", 0, 0.8983, 0.25], ["Se", "8f", 0, 0.3527, 0.5538]], "relaxed_in": "r²SCAN", "starting_structure": "a calculated one from the Open Quantum Materials Database"}, "ground_state": {"method": "r²SCAN", "program": "our DFT code", "energy_above_hull_meV_per_atom": 106, "magnetic_order": "none"}, "repeats": [{"of": "a calculation of effective masses", "report": ["Carrier masses, on the structure that our DFT code relaxed, by BoltzTraP2 on VASP's bands in r²SCAN without spin–orbit coupling, whose gap is 0.35 eV. They are averaged over the carriers in all of a band edge's valleys at 300 K, with one relaxation time.", "Electrons, whose edge lies at Γ: 0.35 mₑ along a, 0.71 along c and 4.06 along b, with a harmonic mean of 0.67. Their density-of-states mass, with all bands and valleys, is 1.12 mₑ. At the edge's own wavevector, the next band lies 0.42 eV higher. Among the states within 0.1 eV of the edge, that vertical distance falls to about 0.18 eV.", "Holes, whose edge lies at Γ: 0.27 mₑ along c, 2.11 along b and 2.36 along a, with a harmonic mean of 0.66. Their density-of-states mass, with all bands and valleys, is 1.22 mₑ. At the edge's own wavevector, the next band lies 0.18 eV lower. Among the states within 0.1 eV of the edge, that vertical distance falls to about 0.12 eV.", "Each run chooses its own uniform k-mesh, which here has 192 points, so part of any difference from another run may be the mesh's."], "run_times": {"this_calculation": ["BoltzTraP2, band interpolation and Boltzmann transport (12 atoms, 4 bands, 574 irreducible k-points): 15 s on 4 vCPUs (AMD EPYC)."]}}], "notes_on_the_results": {"notes": ["The gap of these bands, 0.35 eV, is well under HSE06's with spin–orbit coupling, 0.82, so a light band's mass is probably too light.", "The remaining notes are on the crystal's structure and ground state.", "In r²SCAN, a gap as narrow as this crystal's is often half the real one, or less."], "on_the_method": {"known_error": "These bands' gap is far from HSE06's, which our tests don't cover, and a light band's mass can then be off by a factor of two or more."}}, "run_times": {"this_property": ["Our DFT code, r²SCAN single point with band energies, 2 runs (12 atoms, 96 k-points): 27 s (bands at 1 k-point) and 37 s (bands at 50 k-points) on 4 vCPUs (Intel Xeon).", "Our DFT code, r²SCAN single point with band energies, 5 runs (12 atoms, 96 k-points): from 11 s (bands at 251 k-points) to 24 s (bands at 141 k-points) on 16 vCPUs, summing to 83 s.", "BoltzTraP2, band interpolation and Boltzmann transport (12 atoms, 4 bands, 573 irreducible k-points): 18 s on 4 vCPUs (AMD EPYC).", "Together these used 28 vCPU-minutes."]}}